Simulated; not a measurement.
{"formula": "FeAl2Br8", "space_group": "C2/m", "property": "effective masses", "method": {"name": "r²SCAN+U+rVV10 without spin–orbit coupling or phonons, as the bare bands' conductivity masses, averaged over each edge's carriers at 300 K", "program": "The DFT code and BoltzTraP2 26.3.1"}, "notes": ["A carrier's mass is the harmonic mean over directions.", "The distance to the next band is the least at one k-point, among the states within 0.1 eV of the edge.", "The moments are held in their order, which a real crystal may have lost at 300 K. Another order, even of nearly the same energy, can halve or double a heavy mass.", "Values are capped at 50 mₑ. A heavier mass is only rough, and the interpolation's noise can make it far too light.", "These masses can depend strongly on the U, and with the same U two codes differed by a quarter in one of our tests. Real carriers in such a crystal may hop as small polarons, which are left out.", "The remaining notes are on the crystal's structure and ground state.", "In our tests on five chlorides and bromides, the gap in r²SCAN with a U was up to 1.5 eV too narrow.", "r²SCAN+U+rVV10 can choose the wrong magnetic order, or give one to a crystal that really has none."], "caution": "Some of these results are doubtful; see the notes after them.", "structure": {"cell": {"a": 13.231, "b": 8.028, "c": 6.249, "beta": 93.05}, "sites": [["Fe", "2a", 0, 0, 0], ["Al", "4i", 0.1751, 0, 0.6261], ["Br", "4i", 0.1704, 0, 0.2521], ["Br", "4i", 0.3404, 0, 0.7363], ["Br", "8j", 0.0849, 0.2244, 0.7593]], "relaxed_in": "r²SCAN+U+rVV10 (U = 2.5 eV on Fe)", "starting_structure": "a calculated one from the Open Quantum Materials Database"}, "values": {"electron_mass_mₑ": "over 50", "electron_masses_by_direction_mₑ": {"at 31° from the normal to the ab plane": "over 50", "along b": "over 50", "at 6° from [10−1]": "over 50"}, "electron_density_of_states_mass_mₑ": 19, "effective_density_of_conduction_states_at_300_K_per_cm3": 2e+21, "distance_to_the_next_conduction_band_of_its_spin_eV": 0.15, "hole_mass_mₑ": 6.3, "hole_masses_by_direction_mₑ": {"at 20° from [10−1]": 3.2, "along b": 8.7, "at 20° from [101]": 20}, "hole_density_of_states_mass_mₑ": 6.3, "effective_density_of_valence_states_at_300_K_per_cm3": 3.9e+20, "distance_to_the_next_valence_band_of_its_spin_eV": 0.01}, "ground_state": {"method": "r²SCAN+U+rVV10", "program": "dft", "energy_above_hull_meV_per_atom": 4, "magnetic_order": "antiferromagnetic"}, "notes_on_the_results": {"notes": ["Electrons: 280 mₑ at 31° from the normal to the ab plane, 320 along b and 420 at 6° from [10−1], with a harmonic mean of 330. Their density-of-states mass, with all bands and valleys, is 18.7 mₑ. At the edge's own wavevector, the next band of its spin lies 0.17 eV higher. Among the states within 0.1 eV of the edge, that vertical distance falls to about 0.15 eV.", "The magnetic cell is twice as large as the crystal's primitive cell. That folds the bands, so the next band can be the same one, brought from another wavevector.", "The remaining notes are on the crystal's structure and ground state.", "The crystal's relaxation moved far from the starting structure."], "on_the_method": {"known_error": "We have no test on magnets or on bands as narrow as its electrons' and holes', whose masses depend strongly on the functional and the U, and whose real carriers often hop as small polarons."}}, "run_times": {"this_property": ["r²SCAN+U+rVV10 single point with band energies, 6 runs (22 atoms, 72 k-points, spin-polarised): from 29 s (bands at 1 k-point) to 2.5 min (bands at 320 k-points) on 16 vCPUs, summing to 6.9 min.", "BoltzTraP2, band interpolation and Boltzmann transport (22 atoms, 28 bands, 311 irreducible k-points): 5 s on 4 vCPUs (AMD EPYC).", "Together these used 1.8 vCPU-hours."]}}